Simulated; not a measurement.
{"formula": "Y3Pd3Ga", "space_group": "C2/m", "property": "relaxed structure and formation energy", "method": {"name": "r²SCAN", "program": "dft", "known_error": "On alloys and other crystals with few anions or none in our tests, it missed measured formation enthalpies by 0.05 eV per atom and volumes by 1.5% on average. Its competing phases and elements may have used any of our builds. Put on one zero, their energies agreed within 0.13 meV per atom in nine of ten, but about one magnetic run in fifty ended in another state."}, "notes": ["A learned potential took the relaxation's first steps, and DFT finished it. No distortion of lower symmetry was looked for, except any that an order of spins or orbitals brings, so the crystal may be unstable against one.", "The hull is built from a list of measured and predicted phases of these elements, in the same method. Most of those were relaxed by a learned potential and then loosely by DFT, which in a few left the potential's cell as it was.", "In our tests the cohesive energies of 22 transition metals missed by 0.4 eV per atom on average, and a compound carries its elements' errors in proportion.", "The states at the Fermi level are averaged over about 0.1 eV.", "A label such as Y1 counts that element's sites, in the structure's order.", "The formation energy is relative to hcp Y (ferromagnetic in r²SCAN, unlike the real metal; the moments lower that metal by about 40 meV per Y atom), fcc Pd (ferromagnetic in r²SCAN, unlike the real metal; the moments lower that metal by about 10 meV per Pd atom) and α-Ga.", "Our list of phases has no other structure of this formula, so none was compared."], "values": {"formation_energy_eV_per_atom": -0.885, "energy_above_hull_meV_per_atom": 46, "cohesive_energy_eV_per_atom": 4.81, "band_gap_eV": 0.0, "states_at_fermi_level_per_eV_per_atom": 0.66, "unenhanced_sommerfeld_coefficient_mJ_per_K2_per_mol_of_atoms": 1.55, "density_g_per_cm3": 7.27, "volume_Å3_per_atom": 21.38, "magnetic_order": "none", "dimensions_of_bonding": 3, "is_polar": false, "nearest_neighbours_Å": {"Pd–Ga": 2.49, "Pd–Pd": 2.84, "Y–Pd": 2.92, "Y–Ga": 2.99}, "neighbours": {"Y1": "3 Ga at 2.99 Å, 7 Pd at 3.02 to 3.43 Å and 6 Y at 3.62 to 3.88 Å [1 more Ga at 3.84 Å]", "Y2": "7 Pd at 2.92 to 3.06 Å and 2 Y at 3.64 Å", "Y3": "5 Pd (2 at 2.98 and 3 at 2.99 Å), 2 Ga at 3.10 Å and 8 Y at 3.64 to 3.88 Å [1 more Pd at 3.56 Å]", "Pd1": "3 Ga (2 at 2.49 and 1 at 2.66 Å), 1 Pd at 3.02 Å and 4 Y (2 at 3.02 and 2 at 3.08 Å)", "Pd2": "2 Pd at 2.84 and 2.86 Å and 7 Y at 2.92 to 3.04 Å", "Pd3": "1 Ga at 2.67 Å, 1 Pd at 2.86 Å and 7 Y (3 at 2.99 and 4 at 3.06 Å)", "Ga": "4 Pd (2 at 2.49, 1 at 2.66 and 1 at 2.67 Å) and 5 Y (3 at 2.99 and 2 at 3.10 Å)"}, "shortest_distances_of_other_pairs_Å": {"Ga–Ga": 3.88}, "lowest_mixture_of_other_formulas": [{"formula": "YPd", "space_group": "Cmcm", "share_of_atoms": 0.571, "formation_energy_eV_per_atom": -0.921, "structure_is_from": "the Materials Project"}, {"formula": "YPdGa", "space_group": "Pnma", "share_of_atoms": 0.429, "formation_energy_eV_per_atom": -0.944, "structure_is_from": "the Materials Project"}], "energy_above_that_mixture_meV_per_atom": 46}, "structure": {"cell": {"a": 10.526, "b": 3.883, "c": 15.297, "beta": 106.74}, "sites": [["Y", "4i", 0.0111, 0, 0.3842], ["Y", "4i", 0.1054, 0, 0.9243], ["Y", "4i", 0.2332, 0, 0.2248], ["Pd", "4i", 0.3502, 0, 0.4674], ["Pd", "4i", 0.3831, 0, 0.9248], ["Pd", "4i", 0.4802, 0, 0.7684], ["Ga", "4i", 0.2736, 0, 0.6185]], "relaxed_in": "r²SCAN", "before_relaxation": {"source": "a calculated one from the Alexandria database", "space_group": "C2/m", "cell": {"a": 10.613, "b": 3.878, "c": 15.415, "beta": 106.78}, "sites": [["Y", "4i", 0.0092, 0, 0.3835], ["Y", "4i", 0.106, 0, 0.9246], ["Y", "4i", 0.2338, 0, 0.2246], ["Pd", "4i", 0.3523, 0, 0.4684], ["Pd", "4i", 0.3829, 0, 0.9247], ["Pd", "4i", 0.482, 0, 0.769], ["Ga", "4i", 0.2749, 0, 0.6199]]}}, "notes_on_the_results": {"notes": ["No lower state came from starting with parallel or opposed spins."]}, "run_times": {"relaxation_and_ground_state": ["The learned potential PET-MAD, first guess at the structure, which DFT may not use (14 atoms): 17 s on 4 vCPUs (AMD EPYC).", "r²SCAN single point, 3 runs (14 atoms): from 12 s (120 k-points, light settings) to 30 s (36 k-points, spin-polarised) on 4 vCPUs (AMD EPYC), summing to 62 s.", "r²SCAN single point, 10 runs: from 14 s (14 atoms, 120 k-points, spin-polarised, light settings) to 55 s (28 atoms, 60 k-points, spin-polarised, light settings) on 16 vCPUs (AMD EPYC), summing to 3.7 min.", "r²SCAN relaxation (14 atoms, 120 k-points, 4 steps): 30 s on 16 vCPUs (AMD EPYC).", "r²SCAN single point with band energies (14 atoms, 144 k-points, bands at 253 k-points): 56 s on 16 vCPUs (AMD EPYC).", "Together these used 88 vCPU-minutes."]}}